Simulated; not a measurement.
{"formula": "Sr5YSe6", "space_group": "C2/m", "property": "plasma frequency and Fermi velocity", "method": {"name": "r²SCAN+rVV10", "program": "The DFT code and BoltzTraP2 26.3.1", "known_error": "In our tests on 28 metals, its plasma frequencies missed the measured ones by 13% in the median and were mostly too high, most of all in the magnets Fe and FeSn, at 1.7 and 2.6 times the measured."}, "notes": ["BoltzTraP2 interpolated the bands from 183 irreducible k-points. The sums over the Fermi surface are at 300 K, without spin–orbit coupling. The plasma frequency is Drude's, unscreened. All electrons are taken to have one mean free path λ, which isn't calculated. Correlations that make electrons heavier are left out."], "structure": {"cell": {"a": 7.519, "b": 13.007, "c": 7.511, "beta": 109.51}, "sites": [["Sr", "2a", 0, 0, 0], ["Sr", "4g", 0, 0.3302, 0], ["Sr", "4h", 0, 0.166, 0.5], ["Y", "2d", 0, 0.5, 0.5], ["Se", "4i", 0.2624, 0, 0.7423], ["Se", "8j", 0.2399, 0.3403, 0.7409]], "relaxed_in": "r²SCAN+rVV10", "starting_structure": "a calculated one from the Alexandria database"}, "values": {"plasma_frequency_eV": 2.59, "rms_fermi_velocity_1e5_m_per_s": 5.82, "resistivity_times_mean_free_path_1e-16_ohm_m2": 43.5, "lowest_plasma_frequency_eV": 2.43, "highest_plasma_frequency_eV": 2.83, "resistivity_times_mean_free_path_along_best_axis_1e-16_ohm_m2": 37.4, "resistivity_times_mean_free_path_along_worst_axis_1e-16_ohm_m2": 47.9}, "ground_state": {"method": "r²SCAN+rVV10", "program": "dft", "energy_above_hull_meV_per_atom": 24, "magnetic_order": "none"}, "notes_on_the_results": {"notes": ["The plasma frequency is 2.83 eV at 11° from [101], 2.50 along b and 2.43 at 11° from [10−1], with a root mean square of 2.59. On their own k-mesh, these sums have 0.22 states per eV and atom at the Fermi level.", "The resistivity times λ is 37.4 × 10⁻¹⁶ Ω m² at 13° from [101], 47.0 along b and 47.9 at 13° from [10−1], with a harmonic mean of 43.5.", "The remaining notes are on the crystal's structure and ground state.", "The ground state's Fermi level lies about 0.7 eV above a gap of about 2.3 eV, with 1 electron between them for every 12 atoms."]}, "run_times": {"this_property": ["r²SCAN+rVV10 single point with band energies, 3 runs (12 atoms, 135 k-points): from 14 s (bands at 68 k-points) to 41 s (bands at 320 k-points) on 16 vCPUs (AMD EPYC), summing to 80 s.", "BoltzTraP2, band interpolation and Boltzmann transport, 2 runs (12 atoms, 3 bands): 3 s (68 irreducible k-points) and 4 s (183 irreducible k-points) on 4 vCPUs (AMD EPYC).", "Together these used 22 vCPU-minutes."]}}